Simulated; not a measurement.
{"formula": "BaNiCuAs2", "space_group": "I-4m2", "property": "optical response and colour of a metal", "method": {"name": "r²SCAN", "program": "dft", "known_error": "In our tests on 21 metals, its reflectance near 633 nm missed the measured one by 4 percentage points in the median, but by 19 to 28 in copper, TiN and AuAl₂, and in an earlier test by 38 in VN."}, "notes": ["The spectrum is that of independent particles, without local fields or spin–orbit coupling. The free electrons' damping isn't calculated, but taken as 0.1 eV. The transitions between bands are smeared by 0.1 eV, and their lifetimes, which would smooth peaks and dips, are left out.", "A reflectance is a flat surface's at normal incidence, and the colour is that of its mirror reflection in daylight. They and ε are means over polarisations. The film is free-standing and has that mean ε, and the sunlight is AM1.5G. The sphere is far smaller than the wavelength, and a value for a range is a mean over photon energy. The dip is the lowest clear local minimum from 390 to 750 nm, and its place is only rough.", "r²SCAN puts the filled d bands of Cu too high, so any transitions from them begin too low, in a true metal by some tenths of an eV.", "The lowest plasmon is taken as the first energy at which ε₁ rises through zero with an ε₂ under 2, or under 5 if that zero is sharp. The strongest peak of energy loss can lie far higher. Over 8 eV ε₁ often grazes zero, so the plasmon can be many eV wide, and another zero could have counted. Its energy hasn't been tested against measurement."], "structure": {"cell": {"a": 4.147, "c": 11.888}, "sites": [["Ba", "2a", 0, 0, 0], ["Ni", "2c", 0, 0.5, 0.25], ["Cu", "2d", 0, 0.5, 0.75], ["As", "4e", 0, 0, 0.3498]], "relaxed_in": "r²SCAN", "starting_structure": "a calculated one from the Alexandria database"}, "values": {"unscreened_plasma_energy_of_free_electrons_eV": 4.21, "least_unscreened_plasma_energy_over_polarisations_eV": 2.76, "polarisation_of_plasmon_and_onset": "across c", "lowest_plasmon_eV": 13.08, "interband_onset_eV": null, "reflectance_percent": {"450 nm": 28, "550 nm": 27, "633 nm": 37, "650 nm": 37}, "permittivity_at_633_nm": {"ε1": 0.37, "ε2": 6.7}, "dip_in_reflectance": {"wavelength_nm": 520, "reflectance_percent": 25}, "interband_ε2": {"0.5 eV": 46, "0.75 eV": 36, "1 eV": 16, "1.25 eV": 9.8, "1.5 eV": 5.4, "2 eV": 6.4, "3 eV": 5.8, "5 eV": 7.3}, "colour_CIELAB": {"L*": 61, "a*": 9, "b*": 3, "C*": 9}, "sunlight_absorbed_by_an_opaque_piece_percent": 49, "daylight_through_a_10_nm_film_percent": 56, "width_of_hyperbolic_range_eV": 0.0, "absorption_of_a_small_sphere_in_water_um2_per_um3": {"400 to 700 nm": 22, "700 to 1350 nm": 14}, "mean_interband_ε2_from_800_to_2500_nm": 21}, "ground_state": {"method": "r²SCAN", "program": "dft", "energy_above_hull_meV_per_atom": 21, "magnetic_order": "none"}, "notes_on_the_results": {"notes": ["The free electrons' plasma energy is 4.21 eV (4.8 across c and 2.8 along c). The plasmon is given for light polarised across c, where the crystal conducts best. That polarisation's ε₁ first rises through zero at 1.65 eV, but with an ε₂ of 6.2 that is too damped to count as a plasmon. The lowest zero that is sharp, or has little loss, is the plasmon at 13.08 eV.", "Up to 8 eV, the mean ε₂ of the transitions between bands has local peaks of 8.9 at 3.9 eV and 6.2 at 7.0 eV. For light polarised across c, the ε₂ of the transitions between bands is already over 1 at 0.3 eV, the lowest energy that is looked at, so no onset is given. A clear window, in which it stays under 1 just above the plasmon, is looked for only where the plasmon lies under 5 eV.", "At 633 nm, by axis, ε is 1.5 + 7.6i across c and −1.9 + 5.1i along c. Depending on the polarisation, it reflects 34% across c and 42% along c, a contrast of 8 points.", "Between 0.5 and 5 eV, a small sphere of it in water absorbs with its most prominent peak at 2.09 eV, where its cross-section for each volume is 28 μm² per μm³ and ε is −1.6 + 4.1i for the polarisation that absorbs most. By 5 eV that cross-section has risen further, to 53. The sphere's plasmon needs ε₁ near −3.5 and a small ε₂.", "From 5.21 eV to 5.79 eV, ε₁ is negative for one polarisation and positive for another, and that is the widest of several such stretches. But to count as hyperbolic it has to be larger in size than ε₂ in both, and no such range is 0.05 eV wide. Within that stretch it comes nearest at 5.66 eV, where ε is −0.45 + 6.0i across c and 0.57 + 7.6i along c."]}, "run_times": {"this_property": ["r²SCAN single point with independent-particle optics (5 atoms, 576 k-points, 80 bands, k·p interpolation between the k-points): 48 s on 4 vCPUs (AMD EPYC)."]}}